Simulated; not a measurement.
{"film": "amorphous InGaZnO₄", "defect": "an oxygen vacancy", "method": "Plane-wave PAW DFT in VASP 6.6.1, with the potentials In_d, Ga_d_GW, Zn, O and H, at 450 eV, in a periodic amorphous cell of about 72 metal atoms, made self-consistent at the one k-point (¼, ¼, ¼). Each run begins with a rough one in PBEsol, which in a charged cell gives a BRMIX warning, as it starts from neutral atoms. Every run is a single point at a structure that r²SCAN relaxed in our DFT code, in a cell that a learned potential had quenched. A defect's structure is a minimum from a search about one site. It needn't be the lowest there, nor its charge the stable one. The cell has one defect for about 100 O, and a uniform background cancels any charge. Its O are matched to the perfect film's by the least movement, which also names any vacant site, and a distance from the defect is from the nearest of that site and its H. The O K edge is the absorption of X-rays by one O's 1s electron, in the dipole approximation, as the mean of three polarisations. The cell is made self-consistent, without spin, with a whole 1s electron or half of one taken from that O and from the cell, in the meta-GGA r²SCAN or LAK. With that density held, the empty levels are found at four special k-points. A line's energy is its level, plus the cost in total energy of the whole hole in the same functional, plus one constant for each method, which puts crystalline ZnO's highest peak at 537.6 eV, the median of seven published spectra, which span 1.1 eV. Lines are Gaussians, 1 eV wide at half height, and there are no vibrations or excitations of a second electron. Everything is for 528 to 548 eV. The edge is where the cross-section first reaches 0.25 Mb, the mean energy is weighted by it, and a peak is a maximum that stands out by 3% of the highest. An initial-state shift is the depth of r²SCAN's 1s level with no hole, less the mean in the perfect cell. For that, the levels of the half of the atoms that lie furthest from the defect are aligned with the perfect cell's. The O is the hydroxyl's, or at a vacancy the one within 4 Å whose level the vacancy changes most, up or down. It's compared with the O at the same site of the perfect film. A film's spectrum would be the mean over all its O. In, Ga and Zn count as bonded to O within 2.65, 2.35 and 2.5 Å, and to H within 2.45, 2.2 and 2.25, and H to O within 1.3.", "film's_making": "The film is modelled by 8 cubic, periodic and stoichiometric cells of 168 atoms, with no surface and no hydrogen of their own. A learned potential cooled each from a melt, at 10 K/ps from 1,900 to 700 K, at no pressure. r²SCAN relaxed the cells to zero pressure, though a cube keeps a shear stress of about 1 GPa, and aged them: it put a vacancy (neutral, and +2) or a proton at each O, or a hydride beside each metal atom, relaxed, undid that and relaxed again, and kept any form that was over 0.04 eV lower with no O–O or metal–metal bond. A wider search can still find lower ones. A sputtered or ALD film isn't made so, and its structure may differ.", "known_errors": "At three sites in r²SCAN with a whole hole, a 3×3×3 mesh in place of the four k-points changed the cross-section by 1% on average, and moved the edge and peaks by at most 0.1 eV, though a faint peak can come or go. No larger cell was tried, and no second code has repeated a spectrum.", "lab_check": "Six measured peaks of crystalline β-Ga₂O₃, In₂O₃ and Mg(OH)₂ were compared with our nearest ones. On the scale that we had fixed beforehand, from the highest peaks of ZnO and MgO, r²SCAN's with a whole hole were 1.0 eV off on average, or 30% of the peaks' spacing, which misses our bar of 15%. That matched different peaks of MgO, so after seeing the spectra we set the scale here on ZnO alone. On it the miss is 0.5 eV (15%) with a whole hole in either functional, which is no fresh test. Half a hole does as well on the oxides, but gives no separate first peak in the hydroxide. The heights weren't checked, and we found no measured spectrum of a film like these or of a defect.", "series": "O K edges: oxygen vacancies in amorphous InGaZnO₄", "cell": {"name": "cell 1, site 81", "atoms_with_no_defect": "In24 Ga24 Zn24 O96", "side_Å": 12.93, "film's_density_g/cm³": 5.84}, "charge": "0", "metals_about_the_vacant_site_in_the_perfect_film": "InGa2", "atoms_within_4_Å_of_the_defect_or_described_below,_by_their_numbers_in_this_cell,_xyz_in_Å": "the vacant site: 0.00 0.00 0.00; Ga 44: -0.68 1.42 -0.20; Ga 43: -1.26 -0.57 1.21; O 135: 0.65 0.87 -1.55; In 0: 2.27 -0.28 -0.26; O 155: 1.51 -2.28 0.20; O 100: -1.26 -2.45 0.65; Zn 61: -0.03 -2.78 -0.94; Zn 67: -0.36 0.12 -2.96; O 85: -0.22 -1.13 2.78; O 99: 0.24 3.05 -0.15; O 102: -1.57 1.96 1.83; O 116: -0.77 -1.81 -2.42; O 154: 2.46 0.26 1.93; O 147: -2.24 2.13 -1.09; Zn 70: 0.53 -2.71 1.94; O 157: 3.07 1.71 -0.32; O 80: -3.39 -0.64 -0.77; Zn 51: 1.21 0.03 3.39; O 74: -3.04 -0.68 1.86; In 8: 1.82 2.93 -1.64; O 129: 3.11 -0.62 -2.33", "O": "atom 135", "is": "the most changed O within 4 Å", "neighbours_(and_how_many_O_each_metal_has)": "Zn at 1.89 Å (4 O), Ga at 1.97 Å (4 O), In at 2.37 Å (6 O), In at 2.37 Å (6 O)", "from_the_defect_Å": 1.89, "in_the_perfect_film": "Zn at 1.84 Å (4 O), Ga at 1.91 Å (5 O), In at 2.15 Å (6 O)", "moved_from_there_Å": 1.02, "initial-state_shift_in_r²SCAN_eV": 0.12, "of_which_the_change_from_the_perfect_film_eV": 0.85, "absorption_in_the_perfect_film": {"cross-section_in_Mb_at_every_0.5_eV_from_528_eV": {"r²SCAN, whole hole": "0.00 0.00 0.00 0.00 0.01 0.03 0.08 0.17 0.32 0.50 0.65 0.75 0.83 0.80 0.75 0.78 0.77 0.70 0.70 0.74 0.71 0.72 0.78 0.79 0.75 0.69 0.56 0.46 0.42 0.38 0.34 0.31 0.28 0.27 0.28 0.32 0.36 0.37 0.36 0.36 0.39", "r²SCAN, half a hole": "0.00 0.00 0.00 0.01 0.03 0.06 0.12 0.21 0.32 0.41 0.52 0.71 0.84 0.77 0.79 0.90 0.84 0.78 0.81 0.79 0.78 0.84 0.89 0.93 1.02 0.98 0.80 0.65 0.56 0.50 0.43 0.38 0.33 0.32 0.35 0.38 0.39 0.39 0.39 0.41 0.45", "LAK, whole hole": "0.00 0.00 0.00 0.00 0.01 0.04 0.09 0.19 0.34 0.50 0.63 0.72 0.79 0.78 0.75 0.78 0.75 0.68 0.70 0.72 0.67 0.69 0.74 0.75 0.72 0.66 0.54 0.44 0.39 0.36 0.34 0.30 0.28 0.26 0.27 0.32 0.36 0.36 0.35 0.36 0.40"}, "peaks_in_eV_(and_Mb)": {"r²SCAN, whole hole": "534.1 (0.83), 535.7 (0.79), 537.5 (0.74), 539.3 (0.80)", "r²SCAN, half a hole": "534.0 (0.84), 535.6 (0.91), 540.1 (1.03)", "LAK, whole hole": "534.2 (0.80), 535.6 (0.78), 537.3 (0.72), 539.3 (0.75)"}, "edge_eV": {"r²SCAN, whole hole": 531.78, "r²SCAN, half a hole": 531.69, "LAK, whole hole": 531.7}, "mean_energy_eV": {"r²SCAN, whole hole": 538.6, "r²SCAN, half a hole": 538.89, "LAK, whole hole": 538.57}}, "absorption_with_the_defect": {"cross-section_in_Mb_at_every_0.5_eV_from_528_eV": {"r²SCAN, whole hole": "0.00 0.00 0.00 0.00 0.01 0.04 0.13 0.34 0.67 0.84 0.89 0.98 0.91 0.66 0.49 0.46 0.50 0.60 0.65 0.63 0.58 0.56 0.61 0.69 0.72 0.70 0.59 0.51 0.49 0.47 0.41 0.37 0.35 0.34 0.31 0.30 0.33 0.37 0.38 0.38 0.36", "r²SCAN, half a hole": "0.00 0.00 0.00 0.01 0.04 0.10 0.20 0.43 0.67 0.80 0.99 1.17 1.06 0.76 0.61 0.59 0.61 0.65 0.68 0.70 0.67 0.68 0.74 0.82 0.92 0.84 0.71 0.66 0.63 0.57 0.50 0.46 0.43 0.38 0.35 0.37 0.41 0.43 0.43 0.41 0.39", "LAK, whole hole": "0.00 0.00 0.00 0.00 0.01 0.06 0.17 0.43 0.73 0.80 0.85 0.95 0.85 0.60 0.47 0.45 0.50 0.59 0.62 0.58 0.53 0.51 0.56 0.65 0.70 0.68 0.57 0.51 0.50 0.47 0.41 0.37 0.35 0.34 0.30 0.30 0.33 0.35 0.36 0.36 0.35"}, "peaks_in_eV_(and_Mb)": {"r²SCAN, whole hole": "533.6 (0.99), 537.0 (0.65), 540.1 (0.73)", "r²SCAN, half a hole": "533.6 (1.18), 537.4 (0.70), 540.0 (0.92), 546.7 (0.43)", "LAK, whole hole": "533.5 (0.95), 536.9 (0.62), 540.1 (0.71)"}, "edge_eV": {"r²SCAN, whole hole": 531.33, "r²SCAN, half a hole": 531.14, "LAK, whole hole": 531.19}, "mean_energy_eV": {"r²SCAN, whole hole": 538.43, "r²SCAN, half a hole": 538.48, "LAK, whole hole": 538.38}}, "change_from_the_perfect_film_eV": {"edge": {"r²SCAN, whole hole": -0.45, "r²SCAN, half a hole": -0.54, "LAK, whole hole": -0.51}, "mean energy": {"r²SCAN, whole hole": -0.17, "r²SCAN, half a hole": -0.4, "LAK, whole hole": -0.18}}, "run_times": ["r²SCAN ground state, with core levels and field gradients, in VASP, 2 runs (167 to 168 atoms): 577 to 983 s each on 16 vCPUs (AMD EPYC).", "r²SCAN single point with a core hole, and its absorption at that density, in VASP, 2 runs (167 to 168 atoms): 2,006 to 3,676 s each on 16 vCPUs (AMD EPYC).", "r²SCAN single point with half a core hole, and its absorption at that density, in VASP, 2 runs (167 to 168 atoms): 2,484 to 3,383 s each on 16 vCPUs (AMD EPYC, Intel Xeon).", "LAK single point with a core hole, and its absorption at that density, in VASP, 2 runs (167 to 168 atoms): 1,964 to 2,557 s each on 16 vCPUs (AMD EPYC, Intel Xeon).", "LAK ground state, with core levels and field gradients, in VASP, 2 runs (167 to 168 atoms): 547 to 1,033 s each on 16 vCPUs (AMD EPYC)."]}